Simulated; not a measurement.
{"formula": "CsCoF3", "space_group": "C2/m", "property": "Bader charges", "method": {"name": "r²SCAN+U (U = 2.3 eV on Co), with Bader's analysis of the density", "program": "our DFT code", "known_error": "In our tests on over 100 crystals, our DFT code's and VASP's mean charges of an element differed by 0.01 e in the median, and by about 0.3 e at most, in perchlorates, where our DFT code's match a calculation with all the electrons."}, "notes": ["A Bader charge is not an oxidation state: in a salt it's usually smaller, and in an alloy it also counts how the atoms share the space.", "Our own script averages the atoms' charges, and gives any maximum of the density on a bond between two like atoms of a non-metal or metalloid to those atoms.", "The remaining notes are on the crystal's structure and ground state.", "In our tests on five chlorides and bromides, the gap in r²SCAN with a U was up to 1.5 eV too narrow. We have tested no fluoride, whose gap may be several eV too narrow.", "r²SCAN+U can choose the wrong magnetic order, or give one to a crystal that really has none.", "With a U, an order of the d orbitals can distort a crystal far more than it really does."], "structure": {"cell": {"a": 10.745, "b": 6.199, "c": 8.303, "beta": 115.33}, "sites": [["Cs", "2a", 0, 0, 0], ["Cs", "4i", 0.2129, 0, 0.64], ["Co", "2d", 0, 0.5, 0.5], ["Co", "4i", 0.3774, 0, 0.1335], ["F", "2b", 0, 0.5, 0], ["F", "4e", 0.25, 0.25, 0], ["F", "4i", 0.2964, 0, 0.3203], ["F", "8j", 0.0114, 0.2841, 0.3215]], "relaxed_in": "r²SCAN+U (U = 2.3 eV on Co)", "starting_structure": "a measured one from the Crystallography Open Database"}, "values": {"mean_charges_e": {"Cs": 0.92, "Co": 1.52, "F": -0.81}, "mean_basin_volumes_Å3": {"Cs": 31.7, "Co": 9.2, "F": 14.1}}, "ground_state": {"method": "r²SCAN+U", "program": "our DFT code", "energy_above_hull_meV_per_atom": 0, "magnetic_order": "antiferromagnetic"}, "notes_on_the_results": {"notes": ["The remaining notes are on the crystal's structure and ground state.", "The crystal's structure is within 0.1 Å of space group R-3m.", "The crystal's relaxation began in space group R-3m with 15 atoms in the primitive cell, and didn't keep that symmetry."]}, "run_times": {"this_property": ["Our DFT code, r²SCAN+U single point with Bader charges (30 atoms, 72 k-points, spin-polarised): 44 s on 16 vCPUs (AMD EPYC)."]}}